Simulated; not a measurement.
{"formula": "Mn2FeO4", "space_group": "C2/m", "property": "magnetocrystalline anisotropy and orbital moments", "method": {"name": "r²SCAN with spin–orbit coupling, by second variation with a local stand-in for r²SCAN's exchange–correlation kernel in the spins' response", "program": "dft", "known_error": "On 20 ferromagnetic metals in our tests, given their measured structures and orders, it had the measured easy direction for 15 and the anisotropy constant within a factor of two for 10, but another order can reverse its sign."}, "notes": ["These values belong to the calculated collinear order, which may well not be the real one, and another order would have others.", "The finest k-mesh has 1,960 points, with 93 empty bands and a smearing of 0.1 eV.", "The remaining notes are on the crystal's structure and ground state.", "r²SCAN+U can choose the wrong magnetic order, or give one to a crystal that really has none."], "caution": "The crystal's structure or ground state is in some doubt; see the notes after the results.", "values": {"anisotropy_constant_MJ_per_m3": null}, "structure": {"cell": {"a": 10.616, "b": 5.868, "c": 5.912, "beta": 123.25}, "sites": [["Mn", "2a", 0, 0, 0], ["Mn", "2c", 0, 0, 0.5], ["Mn", "4e", 0.25, 0.25, 0], ["Fe", "4i", 0.3744, 0, 0.6138], ["O", "4i", 0.2425, 0, 0.2281], ["O", "4i", 0.2537, 0, 0.7666], ["O", "8j", 0.0016, 0.2349, 0.7336]], "relaxed_in": "r²SCAN+U (U = 1.7 eV on Mn and 2.5 eV on Fe)", "starting_structure": "a calculated one from the Materials Project"}, "ground_state": {"method": "r²SCAN+U", "program": "dft", "energy_above_hull_meV_per_atom": 37, "magnetic_order": "ferrimagnetic", "kind_of_order_is_decided_in_this_method": false}, "notes_on_the_results": {"notes": ["None of the figures below is given as a value, since it is an oxide or a halide that comes out as a metal, which is often false and then spoils the anisotropy.", "Spin–orbit coupling is added to the collinear state by second variation. In r²SCAN the spin moments within atomic spheres are Mn1 3.91, Mn2 3.27, Mn3 3.65, Fe −3.55, O1 −0.08, O2 −0.06, O3 −0.06 μB. This calculation leaves out the U, so its moments and gap differ from the ground state's. The net spin moment gives μ₀M = 0.61 T. The magnetic atoms are taken to be those of Mn1, Mn2, Mn3 and Fe.", "The easiest direction comes out as [0.96 0 1]. Spins along b cost 0.214 meV per magnetic atom more, and along [−0.03 0 1], the hardest, 0.215. The barrier between the first two is K = 1.34 MJ/m³.", "Orbital moments within atomic spheres, in second variation, with the spins along [0.96 0 1] and then along b, and positive where parallel to the atom's spin: Mn1 −0.006 and −0.004; Mn2 −0.022 and −0.004; Mn3 −0.015 and −0.004; Fe 0.022 and 0.023 μB.", "In the calculated order, spins are parallel out to 3.05 Å, and opposed in all of the Fe–Mn3 pairs at 3.44 Å and in all of the Fe–Mn2 pairs at 3.44 Å. An element's sites are numbered as they come in the structure. The real crystal's pattern can be another.", "The remaining notes are on the crystal's structure and ground state.", "The crystal's relaxation began in space group Cm with 14 atoms in the primitive cell, and ended within 0.03 Å of the higher symmetry of space group C2/m.", "Another structure of this formula, one from the Materials Project in space group Imma, lies 18 meV per atom below the crystal.", "The crystal comes out as a metal with its U, which suits insulators: a U favours moments, and an order of charges or orbitals that would open a gap can be missed."]}, "run_times": {"this_property": ["r²SCAN single point with force-theorem magnetic anisotropy, 2 runs (14 atoms, 245 k-points, spin-polarised): 37 s and 1.9 min (1,960-point k-mesh for the non-self-consistent bands) on 16 vCPUs (AMD EPYC).", "pymatgen, Ewald sums of magnetic dipoles: 1 s on 4 vCPUs (AMD EPYC).", "Together these used 40 vCPU-minutes."]}}